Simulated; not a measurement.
{"formula": "NaSmTe2", "space_group": "R-3m", "property": "infrared spectrum", "method": {"name": "r²SCAN+rVV10, from the harmonic vibrations at Γ and the Born charges, with the response to a field in r²SCAN", "program": "our DFT code", "known_error": "In our tests of r²SCAN on 200 measured infrared and Raman lines of 41 crystals, half of the frequencies were within 1.6% and nine in ten within 7%, soft ones worst, but no intensity was compared with a measurement; none of those tests used our PAW files with 4f in the core."}, "notes": ["By symmetry, the optical modes are A1g + Eg, seen in Raman spectra alone; and 2A2u + 2Eu, seen in infrared spectra alone.", "Only a few kinds of bond are examined in naming a mode's motion, so it may also stretch others.", "The lines are at their harmonic, transverse frequencies. Stability away from Γ wasn't calculated. Intensities are areas, averaged over directions and for a mole of the formula as it's written. A relative one has the largest as 100, and is null where symmetry forbids the line. Brackets give the direction of the field that is absorbed. Only the main shares of the kinetic energy are given.", "The values leave out spin–orbit coupling.", "The remaining notes are on the crystal's structure and ground state.", "Sm is calculated as trivalent, with its 4f electrons held in the core, so their moment and levels are left out. Its PAW file is pslibrary's, regenerated with an added f projector that was set by agreement with VASP.", "Sm's empty 4f level may really lie below the conduction band, and narrow the gap.", "The gap in r²SCAN+rVV10 is typically 20 to 30% too narrow, by our tests.", "With spin–orbit coupling a gap in r²SCAN+rVV10 is usually too narrow, so it needn't be nearer the real one than the gap without.", "The ground state's values with spin–orbit coupling are our DFT code's without it, plus the changes that VASP finds in r²SCAN, since our DFT code can't add it with our PAW files that hold 4f electrons in the core."], "caution": "The crystal's structure or ground state is in some doubt; see the notes after the results.", "values": {"infrared_active_lines": 4, "strongest_line_cm-1": 128, "its_intensity_km_per_mol": 377, "total_intensity_km_per_mol": 838, "highest_polar_longitudinal_frequency_cm-1": 184, "lines": [{"frequency_cm-1": 95, "symmetry": "Eg", "relative_intensity": null, "raman_active": true, "kinetic_energy": "Te 100%"}, {"frequency_cm-1": 97, "symmetry": "Eu (⊥ c)", "relative_intensity": 66, "raman_active": false, "kinetic_energy": "Sm 60%, Te 22%, Na 17%", "motion": "stretches Sm–Te"}, {"frequency_cm-1": 119, "symmetry": "A1g", "relative_intensity": null, "raman_active": true, "kinetic_energy": "Te 100%"}, {"frequency_cm-1": 128, "symmetry": "Eu (⊥ c)", "relative_intensity": 100, "raman_active": false, "kinetic_energy": "Na 77%, Te 18%", "motion": "stretches Na–Te"}, {"frequency_cm-1": 135, "symmetry": "A2u (∥ c)", "relative_intensity": 54, "raman_active": false, "kinetic_energy": "Na 42%, Te 33%, Sm 25%", "motion": "stretches Na–Te and Sm–Te"}, {"frequency_cm-1": 163, "symmetry": "A2u (∥ c)", "relative_intensity": 3, "raman_active": false, "kinetic_energy": "Na 52%, Sm 40%"}]}, "structure": {"cell": {"a": 4.469, "c": 22.27}, "sites": [["Na", "3a", 0, 0, 0], ["Sm", "3b", 0, 0, 0.5], ["Te", "6c", 0, 0, 0.2467]], "relaxed_in": "r²SCAN+rVV10", "starting_structure": "a calculated one from the Materials Project"}, "ground_state": {"method": "r²SCAN+rVV10", "program": "our DFT code", "energy_above_hull_meV_per_atom": 0, "magnetic_order_without_4f_moments": "none"}, "notes_on_the_results": {"notes": ["The Born charges, as means over directions and each element's atoms, are 1.35 for Na, 3.70 for Sm and −2.53 for Te. A line's dipole needn't follow from the mean Born charges, since their principal values run from 1.14 to 1.77 for Na, from 2.01 to 4.55 for Sm and from −2.84 to −1.89 for Te.", "The remaining notes are on the crystal's structure and ground state.", "The ground state's band edges weren't searched for again with spin–orbit coupling, so its gap with that may be too wide."]}, "run_times": {"this_property": ["Our DFT code, r²SCAN+rVV10 finite-difference Γ-point phonons with their ground state (4 atoms, 108 k-points): 3.9 min on 16 vCPUs (Intel Xeon).", "Our DFT code, r²SCAN DFPT permittivity and Born charges with their ground state (4 atoms, 108 k-points, 864-point k-mesh for the field's response in a reduced basis, 1,176-point k-mesh for the sum of the electric susceptibility): 4.5 min on 4 vCPUs (AMD EPYC).", "Together these used 80 vCPU-minutes."]}}